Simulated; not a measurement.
{"formula": "Ni5GeP2", "space_group": "Immm", "property": "band gap", "method": {"name": "HSE06, without phonons or spin–orbit coupling", "program": "dft", "known_error": "In our tests HSE06 closed several narrow gaps, of up to 0.3 eV, and an optical one of 0.75 eV. A zero can also be false where the real crystal has a lower symmetry."}, "values": {"band_gap_eV": 0.0}, "structure": {"cell": {"a": 3.474, "b": 5.047, "c": 10.778}, "sites": [["Ni", "2a", 0, 0, 0], ["Ni", "8l", 0, 0.2515, 0.3701], ["Ge", "2d", 0.5, 0, 0.5], ["P", "4i", 0, 0, 0.2052]], "relaxed_in": "r²SCAN", "starting_structure": "a calculated one from the Alexandria database"}, "ground_state": {"method": "r²SCAN", "program": "dft", "energy_above_hull_meV_per_atom": 68, "band_gap_eV": 0.0, "magnetic_order": "none"}, "run_times": {"this_property": ["HSE06 single point with band energies (8 atoms, 243 k-points, bands at 10 k-points): 24 s on 16 vCPUs (AMD EPYC)."]}}